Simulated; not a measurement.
{"formula": "La2Fe2Al", "space_group": "P4/mbm", "property": "magnetocrystalline anisotropy and orbital moments", "method": {"name": "r²SCAN with spin–orbit coupling, in the projected form, by second variation, summed by tetrahedra, without the spins' canting", "program": "dft", "known_error": "On 20 ferromagnetic metals in our tests, given their measured structures and orders, it had the measured easy direction for 16 and the anisotropy constant within a factor of two for 10, but another order can reverse its sign. r²SCAN has no unique form for spins that can tilt. On 60 random magnets with small cells, in the DFT code but with smearing, older PAW data and coarser k-meshes, the spin–orbit part in its multicollinear form, which we trust less, differed from the projected form's by a median of 21%, and had the other sign for 6."}, "notes": ["The anisotropy field is 2K/M, the magnetic hardness is √(K/μ₀M²), and the bound on the energy product is for a coercivity as large as that field.", "The anisotropy is for 0 K, and includes the dipolar energy. We haven't tested the orbital moments against measurements.", "The remaining notes are on the crystal's structure and ground state.", "r²SCAN puts the magnetic metals Cr, Fe and Co too low in energy beside many of their compounds, so one that has been made can seem unstable, most of all where that element is among its competing phases.", "r²SCAN can give a metal moments that are too large, or that the real one lacks, and can choose the wrong order."], "caution": "The crystal's structure or ground state is in some doubt; see the notes after the results.", "structure": {"cell": {"a": 7.092, "c": 4.457}, "sites": [["La", "4g", 0.1857, 0.6857, 0], ["Fe", "4h", 0.383, 0.883, 0.5], ["Al", "2b", 0, 0, 0.5]], "relaxed_in": "r²SCAN", "starting_structure": "a guess, made by putting other elements into a known structure and scaling its cell"}, "values": {"anisotropy_constant_MJ_per_m3": 0.22, "anisotropy_energy_meV_per_magnetic_atom": 0.076, "easy_axis": "c", "direction_is_clear_of_the_k_point_error": true, "anisotropy_field_T": 1.3, "magnetic_hardness_parameter": 1.26, "bound_on_the_energy_product_kJ_per_m3": 34, "spin_magnetisation_T": 0.41, "orbital_moments_μB": {"spins along c": {"La": -0.012, "Fe": 0.043, "Al": -0.006}, "spins along a": {"La": -0.013, "Fe": 0.046, "Al": -0.002}}}, "ground_state": {"method": "r²SCAN", "program": "dft", "energy_above_hull_meV_per_atom": 235, "magnetic_order": "ferromagnetic", "kind_of_order_is_decided_in_this_method": false}, "notes_on_the_results": {"notes": ["Spin–orbit coupling is added to the collinear state by second variation. In r²SCAN the spin moments within atomic spheres are La −0.20, Fe 2.55, Al −0.09 μB.", "The easy axis is c. Spins at right angles to it, along a, cost 0.076 meV per magnetic atom more, so K = 0.217 MJ/m³, to within about 0.036 from the k-points and how they are summed.", "In meV per magnetic atom, the energy along a less that along c is made of +0.102 from spin–orbit coupling in second variation with smearing, +0.003 from removing the smearing and −0.029 from the dipolar fields between the atoms (without a sample's shape). Half the change in each element's spin–orbit energy is La +0.103, Fe −0.006, Al +0.004. That splits what two elements cause together equally between them, and would add up to the first part if second order were exact.", "Orbital moments are means over a site's atoms, projected on orthogonalised (Löwdin) atomic orbitals, in second variation, and positive where parallel to the atom's spin.", "The dipolar part is summed over the spin density of the run without spin–orbit coupling. It leaves out each atom's field on itself, taking an atom to be all the points that lie nearest to it. With touching spheres as the atoms, it would be −0.035 meV per magnetic atom, in place of −0.029.", "In its projected form, r²SCAN sees the spin density only along the direction that is being tested, so a tilt of the spins away from that direction has no exchange field. Symmetry lets the spins cant when they lie along some of these directions. The projected form leaves out the energy of that canting, which can exceed the whole anisotropy, and reverse its sign.", "The finest k-mesh has 2,000 points. The directions' energies are summed on it by tetrahedra, which have no smearing but converge more slowly with the k-mesh. The density, the spin and orbital moments and the elements' shares have a Gaussian smearing of 0.1 eV. The PAW data and the cutoff, of 561 eV, are the defaults of the DFT code.", "The remaining notes are on the crystal's structure and ground state.", "The crystal's relaxation moved far from the starting structure.", "The magnetic order is undecided, since the lowest states are too close to rank with confidence."]}, "run_times": {"this_property": ["r²SCAN single point (10 atoms, 250 k-points, spin-polarised): 21 s on 4 vCPUs (Intel Xeon).", "NumPy and SciPy, dipolar sum over the spin density: 5 s on 4 vCPUs (Intel Xeon).", "r²SCAN single point with force-theorem magnetic anisotropy, continued from the converged state (10 atoms, 250 k-points, 2,000-point k-mesh for the non-self-consistent bands, spin-polarised): 3.0 min on 4 vCPUs (Intel Xeon).", "Together these used 14 vCPU-minutes."]}}